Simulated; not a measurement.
{"formula": "AgCrTiS4", "space_group": "I2_12_12_1", "property": "lattice thermal conductivity", "of": {"temperature_K": 300}, "method": {"name": "the phonons' Boltzmann equation with three-phonon, four-phonon and isotope scattering but none by spins, and wave-like tunnelling between branches, on forces from r²SCAN", "program": "The DFT code, phono3py 4.13 and FourPhonon 1.3, with our own scripts for the force constants", "known_error": "In our test of r²SCAN near 300 K on 44 crystals that are bonded in three dimensions, it lay typically 13% above single crystals' measured values and 50% above polycrystals', and one in ten was off by a factor of 2. None of those was a metal or a magnet, or held hydrogen."}, "notes": ["The crystal is taken as perfectly ordered, and any mixing of its elements on one kind of site, as in a solid solution, would usually lower the conductivity, and greatly if their masses differ widely.", "The conductivity is a mean over directions, for the perfect lattice as it is at 0 K, whether or not that survives to this temperature.", "The force constants were fitted to the forces in 50 randomly displaced supercells, without the long-range forces of Born charges, for which the crystal's gap in r²SCAN is too narrow.", "The forces are those of the antiferromagnetic state that was calculated, at 0 K. Heat that the spins carry is left out, and so is their scattering of phonons. That scattering would lower the lattice's part, above all where the spins are disordered. In our test at 300 K, MnF₂, MnO and MnTe, and NiO and Fe₂O₃ with a U, came out at 0.7 to 1.4 times their measured conductivities, but Cr₂O₃ at 3.4 times.", "The strongest bonds set the cubic forces' share, which says little of a loosely held atom.", "The carriers' medians are weighted by the heat that each mode carries, and that of the free path needn't be the product of the other two. These medians follow whichever modes still carry the heat, so more scattering can raise them.", "Branches are counted from the lowest at each wavevector.", "The phonons' mesh has 630 wavevectors, and a listed mode's share of the heat is that of all its equivalent wavevectors together. The modes nearest Γ also stand for the longer waves that the mesh misses, so their shares, and those of the lowest frequencies, depend on the mesh.", "Tunnelling between branches is in the conductivity, and is left out of the shares of the heat and of the medians.", "An element's sites are numbered in the order in which the structure lists them.", "The heat capacity and the diffusivity too are the vibrations' alone.", "Wavevectors q are in the reciprocal axes of the conventional cell.", "The remaining notes are on the crystal's structure and ground state.", "r²SCAN can choose the wrong magnetic order, or give one to a crystal that really has none."], "caution": "The crystal's structure or ground state is in some doubt; see the notes after the results.", "structure": {"cell": {"a": 7.219, "b": 7.321, "c": 10.19}, "sites": [["Ag", "4c", 0, 0.25, 0.1274], ["Cr", "4a", 0.4984, 0, 0.25], ["Ti", "4b", 0.25, 0.7665, 0], ["S", "8d", 0.0031, 0.4764, 0.5114], ["S", "8d", 0.2201, 0.2516, 0.7376]], "relaxed_in": "r²SCAN", "starting_structure": "a calculated one from the Materials Project"}, "values": {"conductivity_W_per_m_K": 2.3, "conductivity_by_axis_W_per_m_K": {"a": 2.7, "b": 2.3, "c": 1.9}, "isotopically_pure_conductivity_W_per_m_K": 2.3, "conductivity_in_100_nm_grains_W_per_m_K": 1.7, "conductivity_by_axis_within_one_100_nm_grain_W_per_m_K": {"a": 2.1, "b": 1.8, "c": 1.3}, "frequency_below_which_heat_is_carried_in_100_nm_grains_cm-1": {"50%": 50, "90%": 169}, "percent_of_heat_by_the_lowest_three_branches_in_100_nm_grains": 60, "lattice_thermal_diffusivity_mm2_per_s": 1.2, "isochoric_heat_capacity_MJ_per_m3_K": 1.94, "heat_carriers": {"median_free_path_nm": 25, "median_speed_km_per_s": 2.2, "median_lifetime_ps": 12, "percent_of_heat_capacity_that_carries_half_the_heat": 0.73}, "frequency_below_which_heat_is_carried_cm-1": {"50%": 41, "90%": 144}, "percent_of_heat_by_frequency_cm-1": {"0 to 25": 25, "25 to 50": 39, "50 to 75": 10, "75 to 100": 5, "100 to 125": 8, "125 to 150": 5, "150 to 175": 2, "175 to 200": 1, "200 to 225": 3, "over 225": 3}, "percent_of_heat_by_branch": {"1": 26, "2": 31, "3": 15, "4": 3, "5": 1, "6": 0, "7 to 42": 25}, "modes_that_carry_the_most_heat": [{"branch": 2, "at": "q = (1/9, 0, 0)", "equivalent_wavevectors": 2, "frequency_cm-1": 14, "speed_km_per_s": 2.7, "lifetime_ps": 130, "percent_of_heat": 3.2}, {"branch": 3, "at": "q = (1/9, 1/7, 0)", "equivalent_wavevectors": 4, "frequency_cm-1": 42, "speed_km_per_s": 4.7, "lifetime_ps": 18, "percent_of_heat": 3.1}, {"branch": 3, "at": "q = (0, 1/7, 0)", "equivalent_wavevectors": 2, "frequency_cm-1": 35, "speed_km_per_s": 5.0, "lifetime_ps": 24, "percent_of_heat": 3.0}, {"branch": 3, "at": "q = (0, 0, 1/5)", "equivalent_wavevectors": 2, "frequency_cm-1": 33, "speed_km_per_s": 4.9, "lifetime_ps": 25, "percent_of_heat": 3.0}, {"branch": 1, "at": "q = (0, 0, 1/5)", "equivalent_wavevectors": 2, "frequency_cm-1": 17, "speed_km_per_s": 2.5, "lifetime_ps": 84, "percent_of_heat": 2.6}, {"branch": 1, "at": "q = (1/9, 1/7, 0)", "equivalent_wavevectors": 4, "frequency_cm-1": 22, "speed_km_per_s": 2.5, "lifetime_ps": 43, "percent_of_heat": 2.2}, {"branch": 2, "at": "q = (0, 0, 1/5)", "equivalent_wavevectors": 2, "frequency_cm-1": 18, "speed_km_per_s": 2.6, "lifetime_ps": 66, "percent_of_heat": 2.2}, {"branch": 2, "at": "q = (0, 1/7, 0)", "equivalent_wavevectors": 2, "frequency_cm-1": 18, "speed_km_per_s": 2.6, "lifetime_ps": 63, "percent_of_heat": 2.1}], "heat_capacity_weighted_anharmonic_linewidth_percent_of_frequency": 3.7, "cubic_forces_at_classical_thermal_displacements_percent_of_harmonic": 19, "four_phonon_percent_of_heat_carrying_phonons_scattering": 13, "tunnelling_percent_of_conductivity": 13}, "ground_state": {"method": "r²SCAN", "program": "dft", "energy_above_hull_meV_per_atom": 4, "magnetic_order": "antiferromagnetic"}, "notes_on_the_results": {"notes": ["The conductivity would be 17% higher without four-phonon scattering, and 1% lower in the relaxation-time approximation.", "Our own correction for the longest sound waves, which phono3py's mesh samples poorly, gives 13% of the conductivity.", "The grains' walls are taken to scatter every phonon. The conductivity in grains includes 0.31 W/(m K) of tunnelling, which was calculated again with the walls' scattering added to the modes' widths. The values by axis within one grain include tunnelling.", "Tunnelling isn't calculated again for the mean values without four-phonon scattering and with one isotope of each element, but is held at 0.31 W/(m K).", "By the fitted force constants, the lowest optical mode at Γ is 55 cm⁻¹, moving the atoms mostly along a, with 54% of its kinetic energy on Ti, 35% on Ag and 11% on S; and the lowest mode of the waves that double the cell, at q = (0, 1/2, 1/2), is 37 cm⁻¹, moving the atoms mostly along a, with 52% of its kinetic energy on Ti, 30% on S (24% on S1) and 14% on Ag. Under 40 cm⁻¹ the fit can be off by tens of cm⁻¹, and can hide a weak instability. A mode can be low because its atoms are heavy, so these shares needn't show which atom is held most loosely. But a separate calculation by frozen waves gave 38 cm⁻¹ for the lowest optical mode at Γ. So at least one of the two calculations is off there, and the conductivity may be too.", "A separate calculation of its harmonic spectrum, by frozen waves, found no imaginary mode at its own wavevectors.", "The remaining notes are on the crystal's structure and ground state.", "Calculated moments can open a gap as narrow as this crystal's in one that is really a metal, as r²SCAN's do in TaSe₂, though a real gap may also be wider."]}, "run_times": {"this_property": ["Drawing of randomly displaced supercells: 2 s on 4 vCPUs (AMD EPYC).", "r²SCAN single point, 54 runs (spin-polarised): from 78 s (84 atoms, 12 k-points) to 7.3 min (140 atoms, 20 k-points) on 16 vCPUs, summing to 3.2 h.", "phono3py and FourPhonon, phonon Boltzmann transport with three-phonon scattering and randomly sampled four-phonon processes, after a fit of force constants to given forces (14 atoms, 630 three-phonon q-points): 4.5 min on 16 vCPUs (Intel Xeon).", "Together these used 52 vCPU-hours."]}}